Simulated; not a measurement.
{"property": "segregation of a dopant, solute or vacancy to a planar fault", "host": "Rh", "host_structure": "fcc", "fault": "coherent twin boundary on (1 1 1)", "guest": "Re on a site of Rh", "series": ["Guests on sites of Rh at the coherent twin boundary on (1 1 1) in fcc Rh"], "definition": "A segregation energy is that of the cell with the guest at a site, less that with it at the reference, 8.8 Å from the fault's middle. A negative one means that the fault binds the guest.", "method": "r²SCAN, with plane waves and PAW, in a fixed periodic cell of 192 sites, in which the faults lie 18 Å apart and the guest 9.3 Å from its images. The learned potential PET-MAD, which knows no charge, relaxed 15 starts, with the guest or its neighbours pushed off each site. r²SCAN relaxed every atom, from each ideal site, keeping each start's symmetry. The plane waves faded out smoothly about a cutoff of 450 eV, with Gaussian smearing of 0.2 eV, and energies are taken to zero width. It was relaxed on 4×4×1 k-points, and its energy is on 7×7×2. The DFT code's search for lower electronic states ran on each final structure, on the coarser mesh, and included magnetic ones. PBEsol and RPBE repeated the main sites as single points on r²SCAN's structures, at 360 and 360 eV. The structures were scaled by 0.995 for PBEsol and 1.014 for RPBE, which brings the pure host to that functional's own volume. There is no spin–orbit coupling, and no vibration or temperature. Neighbours are listed out to 3.28 Å, or to 1.22 times the nearest one's distance if that is more.", "known_errors": "No segregation energy has been checked directly. The changes that they imply in an intrinsic fault's energy missed their check against four measured alloys of Cu and Ag, with 5 to 10% of solute: all fell, as measured, but the median error was 75% (8 mJ/m²), and the three of Cu fell too far. Wider or longer cells, or denser k-meshes, moved the energies of ten substitutional solutes in nonmagnetic elemental metals by 0.005 eV (5%) on average, and at most by 0.02. Larger cells weren't tried in compounds. A search with three times the starts and no symmetry changed one of 13 cases drawn at random, none of them an interstitial, by over 0.01 eV. That was Ni in TiN, by 0.06, which can leave its site in several directions. A metal's expansion is an estimate, corrected by the finer mesh's stress and a guessed stiffness, and can differ by 0.05 Å from its relaxed structure's.", "segregation_energy_on_the_site_nearest_the_fault's_middle_eV": {"r2SCAN": -0.069, "PBEsol": -0.061, "RPBE": -0.057}, "agreement": "The methods agree on the sign. They span 0.012, or 19% of their mean size.", "lowest_site_near_the_fault": {"height_ang": -2.2, "segregation_energy_eV": {"r2SCAN": -0.075, "PBEsol": -0.069, "RPBE": -0.062}}, "sites": [{"height_ang": 0.0, "segregation_energy_eV": {"r2SCAN": -0.069, "PBEsol": -0.061, "RPBE": -0.057}, "r2SCAN": {"without_the_guest": {"stacking": "hexagonal", "neighbours_ang": "6 Rh at 2.688, 6 Rh at 2.693", "bader_charge_e": -0.01}, "neighbours_ang": "6 Rh at 2.655, 6 Rh at 2.673", "move_off_the_site_ang": 0.0, "bader_charge_e": 0.64, "segregation_on_the_coarser_mesh_eV": -0.079}}, {"height_ang": -2.2, "segregation_energy_eV": {"r2SCAN": -0.075, "PBEsol": -0.069, "RPBE": -0.062}, "r2SCAN": {"without_the_guest": {"stacking": "cubic", "neighbours_ang": "3 Rh at 2.682, 6 Rh at 2.688, 3 Rh at 2.693", "bader_charge_e": 0.01}, "neighbours_ang": "9 Rh at 2.660, 3 Rh at 2.676", "move_off_the_site_ang": 0.02, "bader_charge_e": 0.65, "segregation_on_the_coarser_mesh_eV": -0.087}}, {"height_ang": -4.39, "segregation_energy_eV": {"r2SCAN": -0.02}, "r2SCAN": {"without_the_guest": {"stacking": "cubic", "neighbours_ang": "3 Rh at 2.682, 9 Rh at 2.688", "bader_charge_e": 0.0}, "neighbours_ang": "9 Rh at 2.661, 3 Rh at 2.666", "move_off_the_site_ang": 0.0, "bader_charge_e": 0.66, "segregation_on_the_coarser_mesh_eV": -0.024}}, {"height_ang": -6.58, "segregation_energy_eV": {"r2SCAN": 0.01}, "r2SCAN": {"without_the_guest": {"stacking": "cubic", "neighbours_ang": "12 Rh at 2.688", "bader_charge_e": 0.0}, "neighbours_ang": "9 Rh at 2.662, 3 Rh at 2.667", "move_off_the_site_ang": 0.0, "bader_charge_e": 0.65, "segregation_on_the_coarser_mesh_eV": 0.006}}, {"height_ang": -8.78, "role": "the reference", "stands_at_eV": 0.0, "r2SCAN": {"without_the_guest": {"stacking": "cubic", "neighbours_ang": "12 Rh at 2.688", "bader_charge_e": 0.0}, "neighbours_ang": "12 Rh at 2.663", "move_off_the_site_ang": 0.0, "bader_charge_e": 0.65}}], "change_in_the_fault's_energy_for_each_percent_of_those_sites_mJ_per_m2": {"about": "It's an estimate for dilute guests spread at random, with no segregation. One part sums the energies on the 5 atomic planes of Rh nearest the fault, and is uncertain by about 1.3, from the reference alone. The other is from the fault's own stress, as each per cent changes the lattice by +0.018%, taken as alike along all axes.", "r2SCAN": -6.8, "its_parts": {"from_the_sites": -6.7, "from_the_lattice": -0.1}}, "relaxation_volume_at_the_reference_from_the_cell's_pressure_r2SCAN_ang3": 0.7, "clean_fault_r2SCAN": {"energy_mJ_per_m2": 118, "expansion_along_the_normal_ang": 0.0, "volume_for_each_site_ang3": 13.73}, "perfect_crystal_r2SCAN": {"space_group": "Fm-3m (225)", "unstrained_cell_to_which_the_indices_refer": {"a_ang": 3.801, "b_ang": 3.801, "c_ang": 3.801, "alpha": 90.0, "beta": 90.0, "gamma": 90.0}, "bulk_modulus_at_fixed_shape_and_sites_GPa": 281}, "structures_r2SCAN": {"about": "The atoms are those nearest the guest, in Å from it, with z along the fault's normal.", "cell_ang": [[8.063, -4.655, 0.0], [0.0, 9.311, 0.0], [0.0, 0.0, 35.118]], "at_a_height_of_0.0_ang": ["Re 0.000 0.000 0.000", "Rh -1.328 0.767 -2.167", "Rh -1.328 0.767 2.167", "Rh 0.000 -1.534 -2.167", "Rh 0.000 -1.534 2.167", "Rh 1.328 0.767 -2.167", "Rh 1.328 0.767 2.167", "Rh 1.333 2.316 0.000", "Rh 2.673 -0.004 0.000", "Rh -1.340 -2.313 0.000", "Rh 1.340 -2.313 0.000", "Rh -2.673 -0.004 0.000", "Rh -1.333 2.316 0.000", "Rh -2.698 -1.558 -2.205", "Rh -2.698 -1.558 2.205", "Rh 2.698 -1.558 -2.205", "Rh 2.698 -1.558 2.205", "Rh 0.000 3.115 -2.205", "Rh 0.000 3.115 2.205", "Rh -1.342 -0.775 -4.380", "Rh -1.342 -0.775 4.380", "Rh 0.000 1.550 -4.380", "Rh 0.000 1.550 4.380", "Rh 1.342 -0.775 -4.380", "Rh 1.342 -0.775 4.380", "Rh 4.029 2.326 0.000", "Rh 0.000 -4.652 0.000", "Rh -4.029 2.326 0.000", "Rh 4.029 0.776 -2.201", "Rh 4.029 0.776 2.201"], "at_the_reference": ["Re 0.000 0.000 0.000", "Rh 1.331 2.305 0.000", "Rh 2.662 0.000 0.000", "Rh -1.331 -2.305 0.000", "Rh 1.331 -2.305 0.000", "Rh -2.662 0.000 0.000", "Rh -1.331 2.305 0.000", "Rh 1.332 0.769 -2.176", "Rh -1.332 -0.769 2.176", "Rh 1.332 -0.769 2.176", "Rh 0.000 -1.537 -2.176", "Rh 0.000 1.537 2.176", "Rh -1.332 0.769 -2.176", "Rh 2.696 1.557 2.200", "Rh -2.696 -1.557 -2.200", "Rh 0.000 -3.114 2.200", "Rh 2.696 -1.557 -2.200", "Rh -2.696 1.557 2.200", "Rh 0.000 3.114 -2.200", "Rh 1.342 0.775 4.389", "Rh -4.031 -0.777 2.194", "Rh 2.688 3.102 -2.194", "Rh -2.688 -3.102 2.194", "Rh 4.031 0.777 -2.194", "Rh -1.342 -0.775 -4.389", "Rh -1.343 -3.879 -2.194", "Rh 0.000 -1.550 4.389", "Rh 1.342 -0.775 -4.389", "Rh 2.688 -3.102 2.194", "Rh 1.343 -3.879 -2.194"]}, "run_times": ["r²SCAN relaxation of the perfect crystal, in the DFT code (1 atoms): 13 s on 8 vCPUs (AMD EPYC).", "r²SCAN relaxation of a fault, with single points of it and of the perfect crystal, in the DFT code (16 atoms): 461 s on 16 vCPUs (AMD EPYC).", "a search of a guest's sites and forms on the learned potential PET-MAD (192 atoms): 63 s on 16 vCPUs (Intel Xeon).", "r²SCAN runs of the wide cell without a guest, in the DFT code, 2 runs (192 atoms): 95 to 958 s each on 16 vCPUs (AMD EPYC).", "r²SCAN relaxation and single point of a guest at one site, in the DFT code, 5 runs (192 atoms): 1,472 to 6,174 s each on 32 vCPUs (AMD EPYC, Intel Xeon).", "PBEsol search for the perfect crystal's volume, in the DFT code (1 atoms): 7 s on 8 vCPUs (AMD EPYC).", "PBEsol single points on r²SCAN's structures, in the DFT code, 3 runs (192 atoms): 1,627 to 1,983 s each on 16 vCPUs (AMD EPYC, AMD EPYC 9755, Intel Xeon).", "RPBE search for the perfect crystal's volume, in the DFT code (1 atoms): 8 s on 8 vCPUs (AMD EPYC).", "RPBE single points on r²SCAN's structures, in the DFT code, 3 runs (192 atoms): 978 to 2,012 s each on 16 vCPUs (AMD EPYC, Intel Xeon)."]}